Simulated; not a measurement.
{"formula": "Cs6TiS4", "space_group": "P6_3mc", "property": "refractive index and optical absorption", "method": {"name": "r²SCAN+rVV10 by independent particles, moved to HSE06's gap, without excitons, local fields, phonons or spin–orbit coupling", "program": "dft", "known_error": "We have no test on magnets, and in our tests on 54 other crystals with direct gaps over 1.2 eV, it missed the refractive index measured below the gap by 3% on average."}, "notes": ["HSE06 can hold up moments and open a false gap in a compound that is really a metal, as many with one d electron or a mixed valence are.", "The onsets share the error of HSE06's gap. In our tests on 44 magnetic insulators of 3d metals, HSE06 missed the measured gap, mostly an edge of absorption, by 0.7 eV on average, and was usually too wide.", "The remaining notes are on the crystal's structure and ground state.", "r²SCAN+rVV10 can choose the wrong magnetic order, or give one to a crystal that really has none."], "caution": "Some of these results are doubtful; see the notes after them.", "structure": {"cell": {"a": 10.766, "c": 8.303}, "sites": [["Cs", "6c", 0.1369, 0.8631, 0], ["Cs", "6c", 0.4671, 0.5329, 0.3064], ["Ti", "2b", "1/3", "2/3", 0.7069], ["S", "2b", "1/3", "2/3", 0.9936], ["S", "6c", 0.2127, 0.7873, 0.6125]], "relaxed_in": "r²SCAN+rVV10", "starting_structure": "a calculated one from the Alexandria database"}, "values": {"refractive_index_at_long_wavelengths": 2.61, "electronic_permittivity": 6.83, "refractive_index_at_589_nm": 1.84, "refractive_index_at_589_nm_by_polarisation": {"across c": 1.71, "along c": 2.1}, "birefringence_at_long_wavelengths": 0.349, "birefringence_at_589_nm": 0.462, "abbe_number": null, "onset_of_direct_absorption_at_1_per_μm_eV": 0.74, "onset_above_band_gap_eV": 0.0, "onset_of_direct_absorption_at_10_per_μm_eV": 0.8, "direct_absorption_at_589_nm_per_μm": 5.9, "efficiency_of_an_ideal_solar_cell_0.5_μm_thick_by_direct_absorption_percent": 24.6}, "ground_state": {"method": "r²SCAN+rVV10", "program": "dft", "energy_above_hull_meV_per_atom": 32, "magnetic_order": "antiferromagnetic"}, "notes_on_the_results": {"notes": ["Every transition is moved up by 0.39 eV, which makes the least direct gap 0.74 eV, as in HSE06. That is also its band gap.", "The transition across r²SCAN+rVV10's least direct gap, at L, is weak: its Kane energy 2|p|²/m is 0.12 eV, as a mean over polarisations (0.18 across c and 0.00 along c). No transition at that point up to 3.0 eV higher has a mean Kane energy of 1 eV. But absorption is strong just above that gap, so the transition across the least direct gap doesn't describe the edge.", "The polarisations' onsets lie close together: their spread, from where one reaches 1 per μm to where all do, is 0.03 eV.", "Up to 8 eV, the mean ε₂, smoothed by 0.1 eV, has peaks of 6.7 at 0.9 eV, 1.2 at 2.5 eV and 4.2 at 6.2 eV.", "Light of 589 nm lies above the direct gap, so the index there is the real part of a complex one, which we haven't tested and which can change fast with the wavelength. The mean index rises by 0.1634 from 656 to 486 nm, for an Abbe number of 5.1, which doesn't count, since the crystal absorbs at or near those wavelengths.", "The mean indices, the absorption, its onsets and the efficiency are from n and k averaged over the three principal polarisations, whose permittivities are the eigenvalues of the complex tensor. The electronic permittivity is the mean of those eigenvalues in the static limit, and so needn't be the mean index squared. At 589 nm the three polarisations have indices of 1.64, 1.79 and 2.10, and coefficients 4πk/λ of 5.6, 3.5 and 8.7 per μm. The calculated state has less symmetry than the space group, so the principal polarisations aren't those that the space group singles out, and this spectrum is that of one domain. A figure across c is from ε averaged over that plane. Where the polarisations differ much, a real film or powder can be far from their mean, depending on its grains' size and orientation.", "Sunlight (AM1.5G) offers 58.6 mA/cm² above the band gap of 0.74 eV, of which a film 500 nm thick on a mirror, with no reflection at its front, absorbs 58.4. With only the radiative loss of a perfect absorber with that gap, a film's efficiency would be 24.6%. That is as uncertain as the absorption near the edge.", "The shift exceeds the gap that it corrects, so the strength of the absorption near the edge is uncertain. Where that absorption is strong, the index is uncertain too, even at long wavelengths. A first run for the transitions at the least direct gap, which isn't listed, settled in another electronic state. It was repeated with the program's search for lower states left on, as it is by default, and then reached the ground state's energy. In a magnet one shift for all transitions is crude, and those within an ion's own shell, which colour many such crystals, are missing. Its magnetic order, with its orbitals, has less symmetry than the given structure, and so adds to any difference between polarisations. Domains, or warmth, would average that part out.", "The order of its spins splits polarisations that the given structure makes alike, so the spread of the onsets is unsure, and the birefringence may owe something to that order.", "The remaining notes are on the crystal's structure and ground state.", "A distortion to a lower symmetry strains the crystal by up to 0.4% and shifts atoms by up to 0.07 Å, which is averaged out in the structure that is given.", "Calculated moments can open a gap as narrow as this crystal's in one that is really a metal, as r²SCAN's do in TaSe₂, though a real gap may also be wider."]}, "run_times": {"this_property": ["HSE06 single point with band energies, 3 runs (22 atoms, 12 k-points, spin-polarised): from 50 s (bands at 5 k-points) to 87 s (bands at 4 k-points) on 32 vCPUs, summing to 3.4 min.", "PBEsol+U single point, 2 runs (22 atoms, 6 k-points, spin-polarised): 33 to 49 s each on 4 vCPUs (Intel Xeon 6975P-C).", "PBEsol+U search for the lowest filling of the orbitals (22 atoms, 6 k-points, spin-polarised, light settings): 3.8 min on 4 vCPUs (Intel Xeon 6975P-C).", "r²SCAN+rVV10 single point with independent-particle optics (22 atoms, 48 k-points, 12-point k-mesh for the optics, 240 bands, k·p interpolation between the k-points, spin-polarised): 63 s on 16 vCPUs (AMD EPYC).", "r²SCAN+rVV10 single point with independent-particle optics (22 atoms, 48 k-points, 1 k-point for the optics, 40 empty bands, spin-polarised): 14 min on 16 vCPUs (Intel Xeon).", "Together these used 6.2 vCPU-hours."]}}